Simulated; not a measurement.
{"formula": "CsLi2(OH)3", "space_group": "P2_1/m", "property": "refractive index and optical absorption", "method": {"name": "r²SCAN by independent particles, moved to HSE06's gap, without excitons, local fields, phonons or spin–orbit coupling", "program": "dft", "known_error": "In our tests on 54 crystals with direct gaps over 1.2 eV, it missed the refractive index measured below the gap by 3% on average, while Abbe numbers were about a quarter too high, and absorption near the edge was often only half the measured."}, "notes": ["The onsets share the error of HSE06's gap. In our tests on 19 crystals other than halides to which it gave over 6 eV, HSE06 missed the measured gap, mostly an edge of absorption, by 0.65 eV on average, and was usually too narrow.", "The remaining notes are on the crystal's structure and ground state.", "The gap in r²SCAN is typically 20 to 30% too narrow, by our tests."], "caution": "The crystal's structure or ground state is in some doubt; see the notes after the results.", "values": {"refractive_index_at_long_wavelengths": 1.59, "electronic_permittivity": 2.51, "refractive_index_at_589_nm": 1.6, "refractive_index_at_589_nm_by_polarisation": {"along b": 1.59, "perpendicular to the bc plane": 1.6, "along c": 1.61}, "birefringence_at_long_wavelengths": 0.02, "birefringence_at_589_nm": 0.02, "abbe_number": 57, "onset_of_direct_absorption_at_1_per_μm_eV": 6.22, "onset_above_band_gap_eV": 0.07, "onset_of_direct_absorption_at_10_per_μm_eV": 7.1, "direct_absorption_at_589_nm_per_μm": 0, "efficiency_of_an_ideal_solar_cell_0.5_μm_thick_by_direct_absorption_percent": 0.0}, "structure": {"cell": {"a": 6.353, "b": 5.291, "c": 6.32, "beta": 106.17}, "sites": [["Cs", "2e", 0.2253, 0.25, 0.3436], ["Li", "4f", 0.3155, 0.5036, 0.8497], ["O", "2e", 0.0906, 0.25, 0.8163], ["O", "2e", 0.5705, 0.25, 0.9022], ["O", "2e", 0.712, 0.25, 0.3818], ["H", "2e", -0.0314, 0.25, 0.878], ["H", "2e", 0.6157, 0.25, 0.7692], ["H", "2e", 0.8409, 0.25, 0.5067]], "relaxed_in": "r²SCAN", "starting_structure": "a measured one from the Crystallography Open Database"}, "ground_state": {"method": "r²SCAN", "program": "dft", "energy_above_hull_meV_per_atom": 0, "magnetic_order": "none"}, "notes_on_the_results": {"notes": ["Every transition is moved up by 1.03 eV, which makes the least direct gap 6.15 eV, as in HSE06. That is also its band gap.", "The transition across r²SCAN's least direct gap, at Γ, is allowed: its Kane energy 2|p|²/m is 1.22 eV, as a mean over polarisations. Another strong transition lies only 0.09 eV higher, and isn't counted.", "Some polarisation reaches 1 per μm at 6.16 eV, and at 6.48 eV all of them do, a spread of 0.32 eV. The first polarisation lies perpendicular to the ab plane and the last along a, 88° apart.", "Up to 13 eV, the mean ε₂, smoothed, has peaks of 2.3 at 9.3 eV and 1.9 at 12.7 eV.", "The remaining notes are on the crystal's structure and ground state.", "Learned potentials relaxed some other structures of this formula and put them higher, and DFT didn't calculate them, so one may still be lower."]}, "run_times": {"this_property": ["HSE06 single point with band energies (18 atoms, 24 k-points, bands at 5 k-points): 11 s on 16 vCPUs (AMD EPYC).", "r²SCAN single point with independent-particle optics, 2 runs (18 atoms, 90 k-points): 16 s (1 k-point for the optics, 32 empty bands) and 4.0 min (48 empty bands) on 4 vCPUs (AMD EPYC).", "Together these used 20 vCPU-minutes."]}}